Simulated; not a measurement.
{"formula": "Al2S3", "space_group": "R-3c", "property": "Seebeck coefficient against doping and temperature", "of": {"carriers": "holes"}, "method": {"name": "Boltzmann equation at a constant relaxation time, on HSE06's bands with spin–orbit coupling, as our own script fitted them to its levels and r²SCAN's", "program": "The DFT code and BoltzTraP2 26.3.1", "known_error": "In our only tests with gaps over 1 eV in r²SCAN, on three oxides and TiCoSb, whose gaps reach 2.2 eV, it fell short of all 14 measured coefficients, typically by a third."}, "notes": ["BoltzTraP2 interpolated the bands from 251 k-points that symmetry leaves distinct, and misses further points near the edges by about 2 meV.", "Each mass is that of one parabolic band with as many holes and the same conductivity or Seebeck coefficient.", "The values without an axis are for grains of all orientations side by side.", "While one sign of carrier conducts, the coefficient depends on how the relaxation time changes with energy, and not on its length. The second set of values has scattering in proportion to the density of states, which in doped crystals missed measurements by more, nearly always falling short, and sometimes had the wrong sign.", "Doping only moves the Fermi level in the static crystal's bands, which is crude at 10²¹ per cm³. Phonon drag and polarons are left out, and whether the crystal can be so doped or so heated isn't calculated.", "The remaining notes are on the crystal's structure and ground state.", "A real form can lie above another if it is made at high pressure or temperature. DFT can also misrank two forms, as r²SCAN puts rutile above anatase, and hcp Co above bcc.", "The gap in r²SCAN is typically 20 to 30% too narrow, by our tests."], "caution": "Some of these results are doubtful; see the notes after them.", "structure": {"cell": {"a": 6.04, "c": 16.372}, "sites": [["Al", "12c", 0, 0, 0.1514], ["S", "18e", 0.3066, 0, 0.25]], "relaxed_in": "r²SCAN", "starting_structure": "a calculated one from the Materials Project"}, "values": {"net_doping_per_cm3": [1e+18, 1e+19, 1e+20, 1e+21], "seebeck_coefficient_microvolt_per_K": {"300 K": [610, 412, 220, 72], "600 K": [701, 503, 307, 134], "900 K": [759, 561, 364, 181]}, "seebeck_coefficient_with_scattering_by_density_of_states_microvolt_per_K": {"300 K": [555, 358, 173, 46], "600 K": [652, 454, 260, 90], "900 K": [704, 506, 309, 126]}, "seebeck_coefficient_by_axis_microvolt_per_K": {"a": {"300 K": [604, 406, 213, 67], "600 K": [691, 493, 297, 126], "900 K": [748, 550, 353, 171]}, "c": {"300 K": [627, 430, 239, 81], "600 K": [722, 524, 328, 150], "900 K": [779, 581, 384, 197]}}, "conductivity_over_relaxation_time_1e18_per_ohm_m_s": {"300 K": [0.032, 0.32, 3.1, 23], "600 K": [0.026, 0.26, 2.5, 22], "900 K": [0.023, 0.23, 2.3, 21]}, "conductivity_over_relaxation_time_by_axis_1e18_per_ohm_m_s": {"a": {"300 K": [0.035, 0.35, 3.3, 22], "600 K": [0.027, 0.27, 2.6, 22], "900 K": [0.023, 0.22, 2.2, 20]}, "c": {"300 K": [0.026, 0.26, 2.5, 24], "600 K": [0.024, 0.24, 2.4, 24], "900 K": [0.024, 0.24, 2.4, 23]}}, "fermi_level_below_the_valence_band_top_eV": {"300 K": [-0.12, -0.06, 0.0, 0.12], "600 K": [-0.3, -0.18, -0.06, 0.1], "900 K": [-0.5, -0.33, -0.14, 0.07]}, "conductivity_mass_in_electron_masses": {"300 K": [0.87, 0.88, 0.92, 1.2], "600 K": [1.1, 1.1, 1.1, 1.3], "900 K": [1.2, 1.2, 1.2, 1.3]}, "seebeck_mass_in_electron_masses": {"300 K": [2.5, 2.5, 2.5, 2.5], "600 K": [2.5, 2.5, 2.5, 2.6], "900 K": [2.6, 2.6, 2.6, 2.7]}, "highest_power_factor_over_relaxation_time_1e10_W_per_m_K2_s": {"300 K": 16, "600 K": 40, "900 K": 68}, "doping_at_that_power_factor_per_cm3": {"300 K": 2e+20, "600 K": 1e+21, "900 K": 1e+21}, "seebeck_coefficient_at_that_power_factor_microvolt_per_K": {"300 K": 164, "600 K": 134, "900 K": 181}, "gap_of_these_bands_eV": 3.37}, "ground_state": {"method": "r²SCAN", "program": "dft", "energy_above_hull_meV_per_atom": 38, "magnetic_order": "none"}, "notes_on_the_results": {"notes": ["The bands are r²SCAN's, corrected by a fit to HSE06's own levels at 54 k-points. Near the edges the fit misses a point that is left out of it by about 2 meV, on average.", "The bands have a gap of 3.37 eV, against a gap of 2.88 eV in r²SCAN with spin–orbit coupling.", "Within 0.3 eV of their top, the valence bands have maxima at a point near k = (0.12, 0.13, 0) (6 valleys), at Γ (one valley, 0.12 eV lower) and at a point near k = (0.04, 0.04, 0) (one valley, 0.28 eV lower). Here k is in the reciprocal axes of the conventional cell. Valleys with a barrier of under 15 meV between them count as one.", "The highest power factor is sought among the dopings of 10¹⁷ to 10²¹ per cm³ that give the coefficient the carriers' own sign, and leave the Fermi level within 0.5 eV of the gap. At 600 and 900 K it is still rising at one of those limits.", "The remaining notes are on the crystal's structure and ground state.", "The crystal lies 38 meV per atom above another structure of this formula, one from the Materials Project in space group I4_1/amd."]}, "run_times": {"this_property": ["r²SCAN+SOC single point with band energies, 4 runs (10 atoms, 4×4×4 k-mesh): from 5 s (bands at 10 k-points) to 18 s (bands at 114 k-points) on 16 vCPUs (AMD EPYC), summing to 49 s.", "r²SCAN+SOC single point with band energies (10 atoms, 4×4×4 k-mesh, bands at 6 k-points): 10 s on 4 vCPUs (AMD EPYC).", "Gaussian-process model of a hybrid's correction to the bands, 3 runs: 1 to 2 s each on 4 vCPUs (Intel Xeon), summing to 5 s.", "HSE06+SOC single point with band energies, 2 runs (10 atoms, 3×3×3 k-mesh, light settings): 58 s (bands at 20 k-points) and 82 s (bands at 28 k-points) on 16 vCPUs (AMD EPYC).", "BoltzTraP2, band interpolation and Boltzmann transport (10 atoms, 11 bands, 251 irreducible k-points): 13 s on 4 vCPUs (Intel Xeon).", "BoltzTraP2, band interpolation and search for valleys (10 atoms, 11 bands, 251 irreducible k-points): 10 s on 4 vCPUs (Intel Xeon).", "Together these used 53 vCPU-minutes."]}}